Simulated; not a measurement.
{"formula": "C9H14N2O2", "space_group": "P2_1", "property": "band gap", "method": {"name": "HSE06, without phonons or spin–orbit coupling, but for the values that name the coupling", "program": "dft", "known_error": "In our tests on crystals of molecules or rare-gas atoms, HSE06's gap was 2 to 4.6 eV narrower than our G₀W₀'s and 3.8 narrower than one measured band gap, though 0.3 above one edge of absorption."}, "notes": ["HSE06's band edges were sought on its k-mesh, at points where the ground state's bands lie at or near their edges, and where its own levels pointed to a narrower gap. So a place that symmetry doesn't fix is usually taken from those bands, and is only rough.", "Coordinates of k are in the reciprocal axes of the conventional cell."], "structure": {"cell": {"a": 6.555, "b": 9.877, "c": 6.751, "beta": 92.85}, "sites": [["C", "2a", -0.0007, 0, 0.308], ["C", "2a", 0.0037, 0.2178, 0.1397], ["C", "2a", 0.1268, 0.7294, 0.6807], ["C", "2a", 0.1893, 0.5823, 0.6441], ["C", "2a", 0.1591, 0.3296, 0.114], ["C", "2a", 0.2678, 0.0473, 0.0773], ["C", "2a", 0.3031, 0.1314, 0.7316], ["C", "2a", 0.3658, 0.1538, 0.9514], ["C", "2a", 0.4055, 0.2312, 0.5965], ["H", "2a", 0.0367, 0.4023, 0.7607], ["H", "2a", 0.0333, 0.7687, 0.5552], ["H", "2a", 0.0952, 0.7141, 0.997], ["H", "2a", 0.0994, 0.9817, 0.4395], ["H", "2a", 0.1364, 0.1357, 0.7121], ["H", "2a", 0.2325, 0.5637, 0.4927], ["H", "2a", 0.256, 0.7973, 0.7086], ["H", "2a", 0.3179, 0.554, 0.745], ["H", "2a", 0.3476, 0.0277, 0.6961], ["H", "2a", 0.3484, 0.3339, 0.6145], ["H", "2a", 0.3789, 0.2027, 0.4412], ["H", "2a", 0.4365, 0.3611, 0.9954], ["H", "2a", 0.4299, 0.7343, 0.3702], ["H", "2a", 0.4689, 0.6376, 0.0315], ["O", "2a", 0.1307, 0.4463, 0.1703], ["O", "2a", 0.3375, 0.9308, 0.0925], ["N", "2a", 0.1047, 0.0868, 0.1707], ["N", "2a", 0.3264, 0.2902, 0.0221]], "relaxed_in": "r²SCAN+rVV10", "starting_structure": "a measured one from the Crystallography Open Database"}, "values": {"band_gap_eV": 5.94, "gap_type": "indirect", "valence_top_at": "near k = (0.42, 0, 0.39)", "conduction_bottom_at": "near k = (0.27, 0, −0.21)", "least_direct_gap_eV": 5.99, "least_direct_gap_at": "near k = (0.33, 0, −0.25)", "band_gap_with_spin_orbit_eV": 5.94}, "ground_state": {"method": "r²SCAN+rVV10", "program": "dft", "energy_above_hull_meV_per_atom": 121, "band_gap_eV": 4.81, "magnetic_order": "none"}, "notes_on_the_results": {"notes": ["Spin–orbit coupling doesn't change the gap in r²SCAN on this structure, and so is taken not to change HSE06's.", "The remaining notes are on the crystal's structure and ground state.", "Its volume ends 9% smaller than in the measured structure from which it began. The calculation leaves out thermal and zero-point expansion."]}, "run_times": {"this_property": ["HSE06 single point with band energies (54 atoms, 12 k-points, bands at 10 k-points): 56 s on 16 vCPUs (Intel Xeon).", "r²SCAN single point, 2 runs (54 atoms): 8 s (24 k-points) and 19 s (96 k-points) on 16 vCPUs.", "r²SCAN single point with band energies, 3 runs (54 atoms, 24 k-points): from 13 s (bands at 20 k-points) to 43 s (bands at 76 k-points) on 16 vCPUs (Intel Xeon), summing to 77 s.", "r²SCAN+SOC single point with band energies (54 atoms, 24 k-points, with a search for the band edges over many further k-points): 2.3 min on 16 vCPUs (Intel Xeon).", "Together these used 80 vCPU-minutes.", "Of these, the runs added for a study of the band edges with spin–orbit coupling (methods run: r²SCAN, r²SCAN+SOC) used 65 vCPU-minutes.", "A calculation may also rest on runs that weren't added for it."]}}